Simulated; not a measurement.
{"formula": "SnS", "space_group": "Pnma", "property": "sound speeds, the Debye temperature, and rough estimates of the thermal conductivity", "method": {"name": "Christoffel's equation for sound, starting from the crystal as relaxed in optB88-vdW", "program": "VASP 6.6.1", "run_in": "optB88-vdW", "by_quantity": ["Debye temperature, longitudinal speed of sound, transverse speed of sound: optB88-vdW, from the elastic constants"], "in_general": "The elastic constants, from strained cells in the ground state's own method, give the speeds and the Debye temperature. Cahill's model gives the conductivity of a glass, and Slack's formula a rough one for the crystal, with no scattering calculated and the anharmonicity guessed from Poisson's ratio. In our test on 51 measured crystals, with r²SCAN's elastic constants, Slack's was typically off by a factor of 2.6, either way. The ground state's own program gives the stresses. Our own scripts fit the elastic constants to them, and apply the published formulas."}, "values": {"longitudinal_sound_speed_of_a_polycrystal_in_km/s": 3.37, "shear_sound_speed_of_a_polycrystal_in_km/s": 1.97, "Debye_mean_of_the_sound_speeds_in_km/s": 2.14, "highest_sound_speed_in_any_direction_in_km/s": 4.12, "lowest_sound_speed_in_any_direction_in_km/s": 1.41, "acoustic_impedance_of_a_polycrystal_in_MRayl": 16.6, "Debye_temperature_from_the_elastic_constants_in_K": 217, "least_lattice_thermal_conductivity_at_300_K_by_Cahill's_model_in_W/(m_K)": 0.46, "lattice_thermal_conductivity_at_300_K_by_Slack's_formula_in_W/(m_K)": 2.9}, "structure": {"cell": {"a": 11.405, "b": 4.029, "c": 4.412}, "sites": [["Sn", "4c", 0.1207, 0.25, 0.1291], ["S", "4c", 0.3509, 0.25, 0.0272]], "relaxed_in": "optB88-vdW", "starting_structure": "a measured one from the Crystallography Open Database"}, "notes_on_the_results": {"notes": ["Sound, from the elastic constants by VASP's optB88-vdW: in a polycrystal 3.37 km/s lengthwise and 1.97 in shear, from a bulk modulus of 30.5 GPa, a shear modulus of 19.2 GPa and a density of 4.94 g/cm³. Its acoustic impedance is 16.6 MRayl.", "The three waves' speeds in km/s are 3.22, 1.98 and 1.97 along a; 3.95, 2.65 and 1.97 along b; 2.71, 2.65 and 1.98 along c. Over all directions they range from 1.41 to 4.12.", "Debye temperature: 217 K, from a mean speed of 2.14 km/s, which is over the single crystal's directions and weights the slowest waves most.", "Cahill's model gives 0.46 W/(m K) at 300 K for the conductivity that its lattice would have as a glass, which is roughly the least that it could have.", "Slack's formula gives 2.9 W/(m K) at 300 K, for 8 atoms in the primitive cell and a Grüneisen parameter of 1.45, which is only guessed from Poisson's ratio, 0.24. No scattering of phonons was calculated."]}, "run_times": {"this_calculation": ["The learned potential PET-OMat, finite-difference Hessian to precondition DFT's relaxation, 7 runs (8 atoms): 9 to 11 s each on 4 vCPUs (Intel Xeon), summing to 68 s.", "VASP, optB88-vdW relaxation in a fixed cell for the elastic constants, 7 runs (8 atoms, 100 k-points): from 87 s (2 steps) to 3.4 min (4 steps) on 16 vCPUs, summing to 18 min.", "Together these used 4.9 vCPU-hours."]}}